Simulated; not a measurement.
{"title": "BCl₃(g) + H* → BCl₂* + HCl(g), at a surface Ge atom on H-covered Ge(001)-2×1", "sort": "exchange with a surface group", "process": "epitaxy on Ge from the vapour, or its doping, pretreatment or contamination", "equation": "BCl₃(g) + H* → BCl₂* + HCl(g)", "surface": "H-covered Ge(001)-2×1: rows of dimers, eight to a cell. Each dangling bond bears H. The site is a surface Ge atom. In the equation, * marks a group on the surface.", "molecules": ["boron trichloride"], "series": [{"series": "exchange with a surface group, as the reaction changes (crystal: Ge; face: (001)-2×1; cover of the other sites: H; at a surface Ge atom)", "what_changes": "the reaction", "here": "BCl₃(g) + H* → BCl₂* + HCl(g)"}, {"series": "exchange with a surface group, as the crystal changes (reaction: BCl₃(g) + H* → BCl₂* + HCl(g); face: (001)-2×1; cover of the other sites: H)", "what_changes": "the crystal", "here": "Ge, at a surface Ge atom"}, {"series": "exchange with a surface group, as the face changes (reaction: BCl₃(g) + H* → BCl₂* + HCl(g); crystal: Ge; cover of the other sites: H; at a surface Ge atom)", "what_changes": "the face", "here": "(001)-2×1"}, {"series": "exchange with a surface group, as the site's atoms change (reaction: BCl₃(g) + H* → BCl₂* + HCl(g); crystal: Ge; face: (001)-2×1; cover of the other sites: H)", "what_changes": "the site's atoms", "here": "at a surface Ge atom"}], "method": {"slab": "The slab has 7 atomic layers, and was built at the bulk's r²SCAN+rVV10 lattice constants. Its lowest two layers are held, as is the underside's ending of H. The top's reconstruction and cover were chosen, and weren't tested against others. For this record DFT relaxed all but the 64 held atoms of the slab's 160 (Ge₁₁₂H₄₈), in a periodic cell of 16.00 by 16.00 Å at 90° (2.56 nm²) that is 27.5 Å high.", "dft": "Plane-wave PAW DFT in our DFT code, with a cutoff of 510 eV (around which the plane waves fade out), the single k-point (0.25, 0.25), Gaussian smearing of 0.02 eV and a dipole correction. Each gas is one molecule in a box, at the same cutoff. Structures were converged on r²SCAN+rVV10's own forces, to 0.03 eV/Å unless a doubt says otherwise, by our optimiser, in which a learned potential only chooses the next point. Each energy is then a single point with a search for lower electronic states, magnetic ones included. The values in HSE06-D3(BJ), rev-vdW-DF2, RPBE and ωB97M-V are such single points on r²SCAN+rVV10's structures, and not those methods' own minima or saddles. RPBE has no dispersion term, so can put a state that dispersion binds, as it does a large adsorbed molecule, far too high.", "search": "Paths were searched with the potential PET-MAD (PET-MAD-S 1.6, learned from r²SCAN without spin), with D3(BJ) added. From 1 choice of reacting atoms it relaxed 98 poses with the bonds half made, tried to climb from 5 of them to saddles, and drove the bonds from 10 other starts, and found 9 paths, repeats included. 2 of the lowest paths were then tried in DFT. The record gives one that runs downhill from the gas if there is one, and otherwise the lowest, preferring those without side reactions. Each saddle has a negative curvature in DFT, and was followed down on both sides. A lower path, or another reaction altogether, may exist. Any barrier between the gas and the path's start wasn't searched for in DFT.", "clusters": "A value “on a cluster” is the slab's in ωB97M-V, plus the named method's less ωB97M-V's on H10BCl3Ge4, which is cut from each structure around the reacting atoms, with H on its 8 cut bonds. A gas is its own cluster. Those runs are our DFT code's, all-electron and scalar-relativistic, with the functionals in x2c-TZVPPall with added diffuse functions, and with no counterpoise correction. CCSD(T) is on restricted Hartree–Fock orbitals, with a frozen core and frozen natural orbitals, in x2c-TZVPPall, and MP2 adds the step to x2c-QZVPPall with diffuse functions, without extrapolating. Whatever the cluster leaves out, such as most of a molecule's binding by dispersion, stays the hybrid's. As a test of the cut, the change from r²SCAN+rVV10 to ωB97M-V in the barrier differs by 0.01 eV between cluster and slab, or 0% of that value.", "zero_point_terms": "They are harmonic, from the vibrations of 10 atoms at and around the reacting bonds, with all the others held. Each is for r²SCAN+rVV10's own states, and needn't suit a method whose value is between others.", "warnings": "The optimiser's points go through the program's interface for dynamics, which can warn of a trajectory's energy whenever the search jumps to an unrelated structure. A real change of electronic state at a given structure shows against its single point, and is then listed as a doubt."}, "known_errors": ["This sort of step hasn't been checked against measurements. Where 17 of our saddles' energies from the gas were set against experiments, mostly for small molecules on silicon and metals, r²SCAN+rVV10 was off by 0.38 eV on average (70% of their mean size), and too low in 16. On the same structures the error was 0.30 eV (55%) in rev-vdW-DF2, 0.28 eV (51%) in RPBE.", "In 94 random steps of this kind, a second search with two to four times the tries found a path more than 0.1 eV lower, or one with no barrier, in 6, where barriers averaged 1.0 eV. Six slower ones hadn't ended, and neither search can find a mechanism that wasn't among its routes.", "On our structures, mostly of non-metals, VASP's single points repeated 133 of r²SCAN+rVV10's barriers to 0.008 eV on average (1% of their mean size), and 159 reaction energies to 0.012 eV (1%). A finer k-mesh moved such values by under 0.01 eV on average (under 1%), and by 0.17 eV at most.", "Energies are electronic ones, extrapolated to no smearing, with no zero-point, thermal or entropy terms and no spin–orbit coupling. They hold for this slab and coverage, and the slab's size wasn't varied for this case."], "reacting_bonds": {"site_and_mechanism": "the two bonds swap partners", "bonds_to_form": ["B161–Ge11", "Cl162–H159"], "bonds_to_break": ["Ge11–H159"], "bonds_free_to_break_or_stay": ["B161–Cl162"]}, "outcome": "One saddle was found on the path.", "values": [{"quantity": "barrier", "definition": "The energy of the saddle less that of the adsorbed complex. The path itself starts 0.04 eV above the latter, and no barrier between those two was calculated.", "eV": {"r²SCAN+rVV10": 1.35, "CCSD(T) on a cluster": 1.5, "HSE06-D3(BJ)": 1.4, "rev-vdW-DF2": 1.3, "RPBE": 1.28, "ωB97M-V": 1.55}, "agreement": "The slab's 4 methods with dispersion span 0.25 eV, or 19% of r²SCAN+rVV10's value.", "zero_point_term_to_add_eV": {"r²SCAN+rVV10": -0.07}}, {"quantity": "saddle's energy from the gas", "definition": "The energy of the saddle less that of the reactants apart. It's negative where the saddle lies below the gas's level.", "eV": {"r²SCAN+rVV10": 1.05, "CCSD(T) on a cluster": 1.26, "HSE06-D3(BJ)": 0.97, "rev-vdW-DF2": 1.01, "RPBE": 1.76, "ωB97M-V": 1.3}, "agreement": "The slab's 4 methods with dispersion agree on the sign, and span 0.33 eV, or 31% of r²SCAN+rVV10's value. RPBE, without dispersion, has the same sign as r²SCAN+rVV10.", "zero_point_term_to_add_eV": {"r²SCAN+rVV10": -0.06}}, {"quantity": "reverse barrier", "definition": "The energy of the saddle less that of the path's end.", "eV": {"r²SCAN+rVV10": 0.75, "CCSD(T) on a cluster": 1.05, "HSE06-D3(BJ)": 0.83, "rev-vdW-DF2": 0.7, "RPBE": 0.86, "ωB97M-V": 1.04}, "agreement": "The slab's 4 methods with dispersion span 0.34 eV, or 45% of r²SCAN+rVV10's value.", "zero_point_term_to_add_eV": {"r²SCAN+rVV10": -0.05}}, {"quantity": "largest rise", "definition": "Each method's own largest rise from one state to a later one, between the reactants and the products, among the states that it calculated. In r²SCAN+rVV10 it's from the adsorbed complex to the saddle.", "eV": {"r²SCAN+rVV10": 1.35, "CCSD(T) on a cluster": 1.5, "HSE06-D3(BJ)": 1.4, "rev-vdW-DF2": 1.3, "RPBE": 1.76, "ωB97M-V": 1.55}, "agreement": "The slab's 4 methods with dispersion span 0.25 eV, or 19% of r²SCAN+rVV10's value.", "zero_point_term_to_add_eV": {"r²SCAN+rVV10": -0.07}}, {"quantity": "adsorption energy", "definition": "The energy of the adsorbed complex less that of the reactants apart. It's negative where the gas binds, before it reacts. Only places near the reacting sites were searched.", "eV": {"r²SCAN+rVV10": -0.3, "CCSD(T) on a cluster": -0.24, "HSE06-D3(BJ)": -0.43, "rev-vdW-DF2": -0.29, "RPBE": 0.48, "ωB97M-V": -0.25}, "agreement": "The slab's 4 methods with dispersion agree on the sign, and span 0.18 eV, or 60% of r²SCAN+rVV10's value. RPBE, without dispersion, has the opposite sign to r²SCAN+rVV10.", "zero_point_term_to_add_eV": {"r²SCAN+rVV10": 0.01}}, {"quantity": "reaction energy", "definition": "The energy of the products apart less that of the reactants apart. It's negative where the step releases energy. The surface after was relaxed from this path's end, and may not be in its lowest form.", "eV": {"r²SCAN+rVV10": 0.51, "CCSD(T) on a cluster": 0.4, "HSE06-D3(BJ)": 0.37, "rev-vdW-DF2": 0.48, "RPBE": 0.75, "ωB97M-V": 0.48}, "agreement": "The slab's 4 methods with dispersion agree on the sign, and span 0.14 eV, or 27% of r²SCAN+rVV10's value. RPBE, without dispersion, has the same sign as r²SCAN+rVV10.", "zero_point_term_to_add_eV": {"r²SCAN+rVV10": -0.04}}, {"quantity": "reaction energy before anything leaves", "definition": "The energy of the path's end less that of the reactants apart.", "eV": {"r²SCAN+rVV10": 0.31, "CCSD(T) on a cluster": 0.21, "HSE06-D3(BJ)": 0.14, "rev-vdW-DF2": 0.3, "RPBE": 0.9, "ωB97M-V": 0.27}, "agreement": "The slab's 4 methods with dispersion agree on the sign, and span 0.17 eV, or 55% of r²SCAN+rVV10's value. RPBE, without dispersion, has the same sign as r²SCAN+rVV10.", "zero_point_term_to_add_eV": {"r²SCAN+rVV10": -0.01}}, {"quantity": "desorption energy of what leaves", "definition": "The energy of the products apart less that of the path's end. It includes the surface's relaxation afterwards, and no barrier to it was searched for.", "eV": {"r²SCAN+rVV10": 0.21, "CCSD(T) on a cluster": 0.19, "HSE06-D3(BJ)": 0.22, "rev-vdW-DF2": 0.17, "RPBE": -0.15, "ωB97M-V": 0.21}, "agreement": "The slab's 4 methods with dispersion agree on the sign, and span 0.05 eV, or 24% of r²SCAN+rVV10's value. RPBE, without dispersion, has the opposite sign to r²SCAN+rVV10.", "zero_point_term_to_add_eV": {"r²SCAN+rVV10": -0.03}}], "rate_constants": {"about": "log₁₀ of rates in s⁻¹ over one saddle at one site, by harmonic transition-state theory. Each takes its method's energies, and r²SCAN+rVV10's quantum vibrations of the atoms that the zero-point terms cover, with those under 50 cm⁻¹ raised to that. The spread is that of the methods with dispersion. It isn't the whole error, since tunnelling, other paths, anharmonic motion and the other atoms' entropy are left out. None is given where a barrier is too low for the theory, or from a molecule that the method binds by under 3kT. They haven't been checked against measurements, and aren't rates of growth or etching.", "tables": [{"of": "From the gas over the saddle. It's for a free site and an ideal gas at 1 Torr, and holds while adsorbed molecules mostly desorb again. None is given where they would mostly fill the site.", "rates": [{"celsius": 300, "log10_per_second": {"r²SCAN+rVV10": -7.3, "CCSD(T) on a cluster": -9.1, "HSE06-D3(BJ)": -6.6, "rev-vdW-DF2": -6.9, "RPBE": -13.5, "ωB97M-V": -9.5}, "spread_in_decades": 2.9}, {"celsius": 400, "log10_per_second": {"r²SCAN+rVV10": -5.8, "CCSD(T) on a cluster": -7.4, "HSE06-D3(BJ)": -5.2, "rev-vdW-DF2": -5.5, "RPBE": -11.2, "ωB97M-V": -7.7}, "spread_in_decades": 2.5}, {"celsius": 500, "log10_per_second": {"r²SCAN+rVV10": -4.7, "CCSD(T) on a cluster": -6.1, "HSE06-D3(BJ)": -4.2, "rev-vdW-DF2": -4.4, "RPBE": -9.4, "ωB97M-V": -6.4}, "spread_in_decades": 2.2}]}, {"of": "From the adsorbed complex over the saddle. The molecule can desorb instead, so this doesn't rank gases by how readily they react.", "rates": [{"celsius": 300, "log10_per_second": {"r²SCAN+rVV10": 1.7, "CCSD(T) on a cluster": 0.4, "HSE06-D3(BJ)": 1.3, "rev-vdW-DF2": 2.2, "RPBE": null, "ωB97M-V": 0.0}, "spread_in_decades": 2.2}, {"celsius": 400, "log10_per_second": {"r²SCAN+rVV10": 3.5, "CCSD(T) on a cluster": 2.3, "HSE06-D3(BJ)": 3.1, "rev-vdW-DF2": 3.9, "RPBE": null, "ωB97M-V": 1.9}, "spread_in_decades": 2.0}, {"celsius": 500, "log10_per_second": {"r²SCAN+rVV10": 4.7, "CCSD(T) on a cluster": 3.7, "HSE06-D3(BJ)": 4.4, "rev-vdW-DF2": 5.1, "RPBE": null, "ωB97M-V": 3.4}, "spread_in_decades": 1.7}]}, {"of": "Backwards from the path's end over the saddle. The molecule can desorb instead, so this doesn't rank gases by how readily they react.", "rates": [{"celsius": 300, "log10_per_second": {"r²SCAN+rVV10": 5.5, "CCSD(T) on a cluster": 2.8, "HSE06-D3(BJ)": 4.8, "rev-vdW-DF2": null, "RPBE": null, "ωB97M-V": 3.0}}, {"celsius": 400, "log10_per_second": {"r²SCAN+rVV10": 6.4, "CCSD(T) on a cluster": null, "HSE06-D3(BJ)": 5.8, "rev-vdW-DF2": null, "RPBE": null, "ωB97M-V": 4.3}}]}]}, "states": {"about": "All of these are r²SCAN+rVV10's, unless a key names another method. An atom's number is its place in the cell, and a bonded neighbour is any atom within about 1.3 times the sum of the covalent radii, which at a saddle can be a mere contact. Energies count from the surface before the step, with any arriving gas far away. An imaginary wavenumber is from DFT's curvature along a direction that the optimiser's model gave, so its size is a lower limit. Stiff vibrations are the harmonic ones above 1300 cm⁻¹, of the atoms around the reacting bonds alone. Bader's charges are left out where their basins were doubtful, and on a slab with covalent bonds between like atoms, where their signs can mislead. Löwdin's are on another scale, and are too positive by the electrons that their orbitals miss, as their mean shows. A slab's gap and edges are those of the whole thin slab at its k-points, surface states and underside included, so they aren't the material's own. Those points omit Γ, so they can overstate even the slab's gap, and serve only to compare states. Where a molecule has no bound empty level, its LUMO is a state of its box. The dipole is the whole cell's, and is positive where its positive end is on top.", "in_order": [{"state": "the surface before the step", "is": "a minimum", "lengths_Å": {"Ge11–H159": 1.54}, "stiff_vibrations_per_cm": [2048, 2054], "bonded_neighbours_Å": {"Ge11": "H159 1.54, Ge23 2.45, Ge27 2.45, Ge12 2.50", "H159": "Ge11 1.54"}, "loewdin_charges_e": {"Ge11": 0.1, "H159": -0.02, "mean of all atoms": 0.03}, "gap_eV": {"r²SCAN+rVV10": 1.78, "HSE06-D3(BJ)": 2.17}, "band_edges_from_the_vacuum_eV": {"r²SCAN+rVV10": {"highest_filled": -5.12, "lowest_empty": -3.34}, "HSE06-D3(BJ)": {"highest_filled": -5.29, "lowest_empty": -3.12}}, "dipole_e_Å": 0.2}, {"state": "the arriving gas", "is": "a molecule of BCl₃", "lengths_Å": {"B161–Cl162": 1.74}, "bonded_neighbours_Å": {"B161": "Cl162 1.74, Cl163 1.74, Cl164 1.74", "Cl162": "B161 1.74"}, "loewdin_charges_e": {"B161": 0.2, "Cl162": 0.01, "mean of all atoms": 0.06}, "homo_lumo_gap_eV": {"r²SCAN+rVV10": 5.6, "HSE06-D3(BJ)": 6.52}}, {"state": "the adsorbed complex", "is": "a minimum off the path, the lowest that was found with the gas whole, which may lie at another site", "energy_eV": -0.3, "lengths_Å": {"B161–Cl162": 1.81, "B161–H159": 1.43, "B161–Ge11": 2.98}, "stiff_vibrations_per_cm": [1745, 2065], "bonded_neighbours_Å": {"Ge11": "H159 1.64, Ge23 2.43, Ge27 2.44, Ge12 2.50", "H159": "B161 1.43, Ge11 1.64", "B161": "H159 1.43, Cl164 1.79, Cl163 1.81, Cl162 1.81", "Cl162": "B161 1.81"}, "loewdin_charges_e": {"Ge11": 0.24, "H159": -0.01, "B161": 0.1, "Cl162": -0.09, "mean of all atoms": 0.03}, "gap_eV": {"r²SCAN+rVV10": 1.78, "HSE06-D3(BJ)": 2.17}, "dipole_e_Å": -0.27, "other_bonds_since_the_reactants": "H159–B161 formed"}, {"state": "the path's start", "is": "a minimum", "energy_eV": -0.26, "lengths_Å": {"B161–Ge11": 2.97, "Cl162–H159": 2.44, "Ge11–H159": 1.64, "B161–Cl162": 1.79}, "other_bonds_since_the_reactants": "H159–B161 formed"}, {"state": "the saddle", "is": "a saddle", "energy_eV": 1.05, "lengths_Å": {"B161–Ge11": 2.22, "Cl162–H159": 1.57, "Ge11–H159": 1.97, "B161–Cl162": 2.35}, "angles_deg": {"H159–Ge11–B161": 39, "Cl162–B161–Ge11": 101, "Ge11–H159–Cl162": 177, "B161–Cl162–H159": 36}, "imaginary_wavenumber_per_cm": 636, "stiff_vibrations_per_cm": [1406, 2070], "bonded_neighbours_Å": {"Ge11": "H159 1.97, B161 2.22, Ge27 2.46, Ge23 2.46, Ge12 2.49", "H159": "B161 1.43, Cl162 1.57, Ge11 1.97", "B161": "H159 1.43, Cl164 1.76, Cl163 1.76, Ge11 2.22", "Cl162": "H159 1.57"}, "loewdin_charges_e": {"Ge11": 0.14, "H159": 0.21, "B161": 0.0, "Cl162": -0.22, "mean of all atoms": 0.03}, "gap_eV": {"r²SCAN+rVV10": 1.77, "HSE06-D3(BJ)": 2.16}, "dipole_e_Å": -0.17}, {"state": "the path's end", "is": "a minimum", "energy_eV": 0.31, "lengths_Å": {"B161–Ge11": 2.05, "Cl162–H159": 1.29, "Ge11–H159": 3.55, "B161–Cl162": 3.35}, "stiff_vibrations_per_cm": [1951, 2754], "bonded_neighbours_Å": {"Ge11": "B161 2.05, Ge27 2.44, Ge23 2.46, Ge12 2.50", "H159": "Cl162 1.29", "B161": "Cl164 1.75, Cl163 1.75, Ge11 2.05", "Cl162": "H159 1.29"}, "loewdin_charges_e": {"Ge11": 0.1, "H159": 0.25, "B161": 0.01, "Cl162": -0.17, "mean of all atoms": 0.03}, "gap_eV": {"r²SCAN+rVV10": 1.78, "HSE06-D3(BJ)": 2.17}, "dipole_e_Å": 0.02}, {"state": "the surface after the step", "is": "a minimum", "lengths_Å": {"B161–Ge11": 2.04}, "stiff_vibrations_per_cm": [2050], "bonded_neighbours_Å": {"Ge11": "B161 2.04, Ge27 2.44, Ge23 2.46, Ge12 2.50", "B161": "Cl164 1.75, Cl163 1.75, Ge11 2.04"}, "loewdin_charges_e": {"Ge11": 0.09, "B161": 0.02, "mean of all atoms": 0.03}, "gap_eV": {"r²SCAN+rVV10": 1.77, "HSE06-D3(BJ)": 2.16}, "band_edges_from_the_vacuum_eV": {"r²SCAN+rVV10": {"highest_filled": -5.17, "lowest_empty": -3.4}, "HSE06-D3(BJ)": {"highest_filled": -5.35, "lowest_empty": -3.19}}, "dipole_e_Å": 0.12}, {"state": "the leaving gas", "is": "a molecule of HCl", "lengths_Å": {"Cl162–H159": 1.28}, "stiff_vibrations_per_cm": [2970], "bonded_neighbours_Å": {"H159": "Cl162 1.28", "Cl162": "H159 1.28"}, "loewdin_charges_e": {"H159": 0.28, "Cl162": -0.19, "mean of all atoms": 0.05}, "homo_lumo_gap_eV": {"r²SCAN+rVV10": 7.77, "HSE06-D3(BJ)": 8.29}}]}, "structures": {"about": "Positions in Å of the reacting groups and the atoms that hold them, with the vacuum along +z. The slab is periodic in its plane, so two bonded atoms may be printed a cell apart. The minima and saddles are r²SCAN+rVV10's.", "the path's start": "Ge11 8.81 8.00 15.16; Ge12 11.30 8.00 15.32; Ge23 8.10 5.95 14.07; Ge27 8.10 10.05 14.04; H159 8.22 8.03 16.69; B161 7.76 7.37 17.87; Cl162 7.40 8.82 18.85; Cl163 6.33 6.43 17.29; Cl164 9.19 6.39 18.36", "the saddle": "Ge11 8.81 7.98 15.28; Ge12 11.30 8.01 15.32; Ge23 8.12 5.95 14.05; Ge27 8.10 10.01 14.09; H159 8.29 8.76 17.00; B161 8.04 7.38 17.27; Cl162 7.94 9.46 18.36; Cl163 6.37 6.82 17.22; Cl164 9.26 6.46 18.16", "the path's end": "Ge11 8.74 8.02 15.34; Ge12 11.24 7.99 15.30; Ge23 8.12 6.00 14.07; Ge27 8.12 10.01 14.07; H159 10.94 9.10 17.91; B161 7.93 7.91 17.22; Cl162 10.22 9.96 18.55; Cl163 6.58 8.95 17.64; Cl164 8.48 6.70 18.35"}, "run_times": ["relaxations with the learned potential PET-MAD and D3(BJ) (160 atoms): 31 s on 8 vCPUs (AMD EPYC).", "search for the step's paths with the learned potential PET-MAD and D3(BJ) (164 atoms): 2,588 s on 16 vCPUs (Intel Xeon).", "r²SCAN+rVV10 relaxation in our DFT code, with the learned potential PET-MAD choosing the steps, 4 runs (160 to 164 atoms): 102 to 353 s each on 16 vCPUs (AMD EPYC, Intel Xeon).", "r²SCAN+rVV10 single point in our DFT code, with a search for lower electronic states, 7 runs (160 to 164 atoms): 247 to 605 s each on 16 vCPUs (AMD EPYC, Intel Xeon).", "r²SCAN+rVV10 relaxation of a molecule in our DFT code, with the learned potential PET-MAD choosing the steps, 2 runs (2 to 4 atoms): 14 to 24 s each on 8 vCPUs (AMD EPYC, Intel Xeon).", "r²SCAN+rVV10 single point of a molecule in our DFT code, with a search for lower electronic states, 2 runs (2 to 4 atoms): 15 to 26 s each on 8 vCPUs (AMD EPYC, Intel Xeon).", "r²SCAN+rVV10 search for saddles and their ends in our DFT code, with the learned potential PET-MAD choosing the steps (164 atoms): 5,078 s on 16 vCPUs (Intel Xeon).", "rev-vdW-DF2 single point of a molecule in our DFT code, with a search for lower electronic states, 2 runs (2 to 4 atoms): 17 to 19 s each on 8 vCPUs (AMD EPYC, Intel Xeon).", "RPBE single point of a molecule in our DFT code, with a search for lower electronic states, 2 runs (2 to 4 atoms): 6 to 9 s each on 8 vCPUs (AMD EPYC).", "HSE06-D3(BJ) single point of a molecule in our DFT code, with a search for lower electronic states, 2 runs (2 to 4 atoms): 17 to 21 s each on 8 vCPUs (AMD EPYC, Intel Xeon).", "ωB97M-V single point of a molecule in our DFT code, with a search for lower electronic states, 2 runs (2 to 4 atoms): 33 to 48 s each on 8 vCPUs (AMD EPYC, Intel Xeon).", "rev-vdW-DF2 single point in our DFT code, with a search for lower electronic states (160 atoms): 142 s on 16 vCPUs (AMD EPYC).", "RPBE single point in our DFT code, with a search for lower electronic states (160 atoms): 141 s on 16 vCPUs (AMD EPYC).", "HSE06-D3(BJ) single point in our DFT code, with a search for lower electronic states (160 atoms): 40 s on one H200.", "ωB97M-V single point in our DFT code, with a search for lower electronic states (160 atoms): 113 s on one H200.", "rev-vdW-DF2 single points on 4 structures in our DFT code, with a search for lower electronic states (164 atoms): 824 s on 16 vCPUs (AMD EPYC).", "RPBE single points on 4 structures in our DFT code, with a search for lower electronic states (164 atoms): 880 s on 16 vCPUs (AMD EPYC).", "HSE06-D3(BJ) single points on 4 structures in our DFT code, with a search for lower electronic states (164 atoms): 174 s on one H100.", "ωB97M-V single points on 4 structures in our DFT code, with a search for lower electronic states (164 atoms): 526 s on one H100.", "r²SCAN+rVV10 force constants by finite differences in our DFT code, 5 runs (160 to 164 atoms): 910 to 3,721 s each on 16 vCPUs (AMD EPYC, Intel Xeon).", "r²SCAN+rVV10 force constants by finite differences in our DFT code, 2 runs (2 to 4 atoms): 36 to 60 s each on 8 vCPUs (AMD EPYC, Intel Xeon).", "single points of a molecule or a capped cluster in HSE06-D3(BJ), ωB97M-V, r²SCAN+rVV10, in a triple-zeta basis, in our DFT code, 7 runs (2 to 18 atoms): 8 to 30 s each on 8 vCPUs (AMD EPYC, AMD EPYC 9755, Intel Xeon).", "CCSD(T) of a molecule or a capped cluster in a triple-zeta basis, with MP2 in a quadruple-zeta one, in our DFT code (14 atoms): 45 s on 16 vCPUs (AMD EPYC).", "CCSD(T) of a molecule or a capped cluster in a triple-zeta basis, with MP2 in a quadruple-zeta one, in our DFT code, 2 runs (2 to 4 atoms): 3 to 15 s each on 8 vCPUs (AMD EPYC, AMD EPYC 9755).", "CCSD(T) of a molecule or a capped cluster in a triple-zeta basis, with MP2 in a quadruple-zeta one, in our DFT code, 4 runs (16 to 18 atoms): 36 to 336 s each on 32 vCPUs (AMD EPYC, Intel Xeon)."]}